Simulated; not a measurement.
{"formula": "La5Sb4Te", "space_group": "Immm", "property": "Bader charges", "method": {"name": "r²SCAN+rVV10, with Bader's analysis of the density", "program": "our DFT code", "known_error": "In our tests on over 100 crystals, our DFT code's and VASP's mean charges of an element differed by 0.01 e in the median, and by about 0.3 e at most, in perchlorates, where our DFT code's match a calculation with all the electrons."}, "notes": ["A Bader charge is not an oxidation state: in a salt it's usually smaller, and in an alloy it also counts how the atoms share the space.", "Our own script averages the atoms' charges, and gives any maximum of the density on a bond between two like atoms of a non-metal or metalloid to those atoms.", "Electrons between the atoms, as in an electride, count as an atom's unless the density has a maximum there.", "The values leave out spin–orbit coupling."], "values": {"mean_charges_e": {"La": 1.58, "Sb": -1.64, "Te": -1.35}, "mean_basin_volumes_Å3": {"La": 24.5, "Sb": 44.9, "Te": 43.8}}, "structure": {"cell": {"a": 4.61, "b": 6.515, "c": 23.049}, "sites": [["La", "2a", 0, 0, 0], ["La", "4i", 0, 0, 0.1998], ["La", "4i", 0, 0, 0.3965], ["Sb", "4j", 0.5, 0, 0.099], ["Sb", "4j", 0.5, 0, 0.2999], ["Te", "2d", 0.5, 0, 0.5]], "relaxed_in": "r²SCAN+rVV10", "starting_structure": "a calculated one from the Alexandria database"}, "ground_state": {"method": "r²SCAN+rVV10", "program": "our DFT code", "energy_above_hull_meV_per_atom": 3, "magnetic_order": "none"}, "run_times": {"this_property": ["Our DFT code, r²SCAN+rVV10 single point with Bader charges (10 atoms, 336 k-points): 19 s on 16 vCPUs (AMD EPYC)."]}}